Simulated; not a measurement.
{"series": "Loss of CH2Ph from M(CH2Ph)Cl3 as a radical, in the gas", "what_changes": "the central atom, M", "about": "These values are gathered from the members' own records, and the series may have further members that aren't given here. A pair of members is compared in the methods that have both. The methods disagree on it if two put it in opposite orders, each by more than any stated margin, and it's otherwise too close to tell if one is within that margin. Signs are counted likewise. A percentage is null where the mean size is within the margin. Agreement between methods doesn't show that they're right.", "quantities": [{"quantity": "the reaction's enthalpy at 298 K, in kJ/mol", "methods_and_checks": [{"for": ["Ti(CH2Ph)Cl3", "Zr(CH2Ph)Cl3", "Hf(CH2Ph)Cl3"], "about": "Single points, in Gaussian bases, on PBE0-D3(BJ) structures, with shared vibrational and spin–orbit terms. CCSD(T) is in a triple-zeta basis, with MP2's correction to quadruple zeta. A member may never have been made. The check that follows covers only the members that are marked as within it. On 30 measured transition metals' bond enthalpies (nearly all to F, Cl or methyl, and none of them to Zr or Hf), ωB97M-V is off by a mean of 18 kJ/mol (4.8%), and passes the marks that were set beforehand."}, {"for": ["Si(CH2Ph)Cl3", "Ge(CH2Ph)Cl3", "Sn(CH2Ph)Cl3"], "about": "Single points, in Gaussian bases, on PBE0-D3(BJ) structures, with shared vibrational and spin–orbit terms. CCSD(T) is in a triple-zeta basis, with MP2's correction to quadruple zeta. A member may never have been made. The check that follows covers only the members that are marked as within it. On 36 measured main-group bond enthalpies (nearly all to H, halogens or alkyls, and none of them to Ga or In), ωB97M-V is off by a mean of 10 kJ/mol (3.1%), and passes the marks that were set beforehand."}], "members": [{"member": "Ti(CH2Ph)Cl3", "note": "It's within the check. ωB97M-V's reaction energy is 30 kJ/mol below CCSD(T)'s 200 (both electronic), so the main value is unsure.", "ωB97M-V": 162.3, "PBE0-D3(BJ)": 170.7, "r²SCAN-D4": 184.2, "ωB97M(2)": 187.6, "CCSD(T)": 192.0}, {"member": "Zr(CH2Ph)Cl3", "ωB97M-V": 261.1, "PBE0-D3(BJ)": 254.8, "r²SCAN-D4": 245.5, "ωB97M(2)": 268.2, "CCSD(T)": 266.7}, {"member": "Hf(CH2Ph)Cl3", "ωB97M-V": 284.1, "PBE0-D3(BJ)": 273.0, "r²SCAN-D4": 261.0, "ωB97M(2)": 293.0, "CCSD(T)": 284.9}, {"member": "Si(CH2Ph)Cl3", "note": "It's within the check.", "ωB97M-V": 344.4, "PBE0-D3(BJ)": 320.9, "r²SCAN-D4": 300.1, "ωB97M(2)": 348.0, "CCSD(T)": 339.8}, {"member": "Ge(CH2Ph)Cl3", "note": "It's within the check.", "ωB97M-V": 275.2, "PBE0-D3(BJ)": 264.7, "r²SCAN-D4": 244.4, "ωB97M(2)": 289.5, "CCSD(T)": 288.2}, {"member": "Sn(CH2Ph)Cl3", "note": "It's within the check.", "ωB97M-V": 233.2, "PBE0-D3(BJ)": 222.2, "r²SCAN-D4": 202.2, "ωB97M(2)": 244.2, "CCSD(T)": 241.5}], "agreement": {"margin": 4.0, "all methods": {"on_each_member's_sign": {"agree": 6, "disagree": 0}, "on_each_pair's_order": {"agree": 13, "disagree": 0, "too_close_to_tell": 2}}, "PBE0-D3(BJ) against ωB97M-V": {"on_each_member's_sign": {"agree": 6, "disagree": 0}, "on_each_pair's_order": {"agree": 15, "disagree": 0}, "mean_difference": -9.0, "mean_absolute_difference_as_percent_of_the_mean_size": 4.5, "mean_absolute_difference_in_changes_between_members_as_percent_of_their_mean_size": 16.2}, "r²SCAN-D4 against ωB97M-V": {"on_each_member's_sign": {"agree": 6, "disagree": 0}, "on_each_pair's_order": {"agree": 14, "disagree": 0, "too_close_to_tell": 1}, "mean_difference": -20.5, "mean_absolute_difference_as_percent_of_the_mean_size": 10.7, "mean_absolute_difference_in_changes_between_members_as_percent_of_their_mean_size": 35.7}, "ωB97M(2) against ωB97M-V": {"on_each_member's_sign": {"agree": 6, "disagree": 0}, "on_each_pair's_order": {"agree": 14, "disagree": 0, "too_close_to_tell": 1}, "mean_difference": 11.7, "mean_absolute_difference_as_percent_of_the_mean_size": 4.5, "mean_absolute_difference_in_changes_between_members_as_percent_of_their_mean_size": 12.3}, "CCSD(T) against ωB97M-V": {"on_each_member's_sign": {"agree": 6, "disagree": 0}, "on_each_pair's_order": {"agree": 14, "disagree": 0, "too_close_to_tell": 1}, "mean_difference": 8.8, "mean_absolute_difference_as_percent_of_the_mean_size": 4.0, "mean_absolute_difference_in_changes_between_members_as_percent_of_their_mean_size": 19.6}}}, {"quantity": "the length of the bond that breaks, in Å", "methods_and_checks": ["Relaxed in PBE0-D3(BJ), in the DFT code. On 33 measured gas-phase bond lengths, PBE0-D3(BJ) is off by a mean of 0.009 Å (0.5%), and passes the marks that were set beforehand."], "members": [{"member": "Ti(CH2Ph)Cl3", "PBE0-D3(BJ)": 2.044}, {"member": "Zr(CH2Ph)Cl3", "PBE0-D3(BJ)": 2.24}, {"member": "Hf(CH2Ph)Cl3", "PBE0-D3(BJ)": 2.214}, {"member": "Si(CH2Ph)Cl3", "PBE0-D3(BJ)": 1.859}, {"member": "Ge(CH2Ph)Cl3", "PBE0-D3(BJ)": 1.944}, {"member": "Sn(CH2Ph)Cl3", "PBE0-D3(BJ)": 2.147}]}]}